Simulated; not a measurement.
{"title": "A matched pair for the selective deposition of Mo: Mo(CO)₆, with AcOH as the inhibitor, on Mo(110) and on Si₃N₄", "precursor": "Mo(CO)₆ [hexacarbonylmolybdenum]", "inhibitor": "AcOH [acetic acid]", "co-reactant": "H₂ [hydrogen]", "series": ["Selective deposition: each precursor, after AcOH [acetic acid], on two surfaces. The first is bare Mo(110), and the second is amorphous Si₃N₄ with 4.3 NH₂ and 4.3 NH per nm²", "Selective deposition: Mo(CO)₆ [hexacarbonylmolybdenum], after each inhibitor, on two surfaces. The first is bare Mo(110), and the second is amorphous Si₃N₄ with 4.3 NH₂ and 4.3 NH per nm²"], "method": "Plane-wave PAW DFT, on periodic slabs. Learned potentials quenched any glass and proposed the poses and paths, and r²SCAN+rVV10 refined the lowest, so it gives the structures, bond lengths and charges. The other functionals' energies are single points on those structures, with hybrids only where the slab has a gap. A lower pose or path may exist, and only a few sorts of first reaction were searched. On a layer those were up to three sorts at what is left of the surface, and one attack on the inhibitor.", "known_errors": "Such calculations failed our test of whether they predict a measured selectivity. A kinetic rule, which we fixed beforehand, turned their energies into a call of growth on one surface, on the other, or with no selectivity. It was right for 22 of 50 published cases (44%), where always saying “no selectivity” is right for 25. Of the 25 selective cases it got 6 and had 3 backwards, and it called 9 of the other 25 selective. Where all the functionals agreed it was right for 19 of 38. On 24 further cases it got 11, as does that same guess. This tests the slabs, the energies and that rule together, and says nothing of any one energy's accuracy. The simpler comparisons of rates that are given here weren't tested themselves, and neither they nor the methods' agreement should be read as a forecast of whether or where a film grows. Each surface is one small, ideal patch, which is taken to stay as it is. A rate is that of the most reactive site that was found, however scarce, so a face with few such sites can seem as reactive as one with many. Steps, grain boundaries, dirt, later reactions, the precursor's decomposition in the gas and the growth of nuclei are left out, so a ratio of first steps' rates isn't a film's selectivity. This method's transition states missed our check against measurements: r²SCAN+rVV10 put 18 of 19, mostly of small molecules on silicon and metals, lower against the gas than experiments do, and was off by 0.38 eV on average (76% of their mean size, or 3.7 decades in a rate at 250 °C), and rev-vdW-DF2 by 0.30 eV (59%). A second check judged r²SCAN+rVV10's mean errors by pass marks that we fixed beforehand. Its measurements are mostly of small molecules, and its desorptions mostly of weakly bound ones, near 200 K. The 55 free-energy barriers to desorption from metals were 22% off, mostly too high, which passes, but is no better than guessing one value for all (rev-vdW-DF2 was 30% off, mostly too low, and misses). Without Au and Ag r²SCAN+rVV10's error is 32%, which would miss. The 31 on bare oxides and graphite were 18% off, which passes (rev-vdW-DF2 was 29% off, and misses). The 20 prefactors of desorption were 1.5 decades off, mostly too high, which only just passes, but is no better than guessing one value for all. The 16 free-energy barriers to a first reaction on metals were 26% off, mostly too low, which misses (rev-vdW-DF2 was 26% off, mostly too low, and misses). The 14 free-energy barriers to a layer's decomposition on metals were 51% off, mostly too high, which misses, and is no better than guessing one value for all (rev-vdW-DF2 was 50% off, and misses). The worst was four times too high, in a perfect layer that left its fragments no free site, and 3 more layers gave no value. The 10 chances that a precursor reacts at a collision were 4.2 decades off, too high in 8, which misses, and is no better than guessing one value for all (rev-vdW-DF2 was 4.0 decades off, too high in 8, and misses). About half of those references are our estimates from the dose that saturates a face, whereas the calculation is for its best site. The 12 chances that H₂ or CH₄ reacts at a collision with a metal were 1.6 decades off, too high in 12, which passes (rev-vdW-DF2 was 1.0 decades off, too high in 10, and passes). The 43 full layers' densities were 27% off, which misses. On metals the outcome was right for 42 of 43 molecules that react on heating, and 18 of 27 that leave whole, which misses. Another 5 of its slowest cases hadn't ended. No rate was checked for a precursor of Mo, Ru or Hf, on a native oxide, or for any precursor on a layer. The Si₃N₄ slab isn't in its lowest form. The values here count from the slab as it was prepared, unless they say otherwise.", "definitions": "Energies are electronic ones, in eV, with no zero-point term. A binding energy, a top and a reaction energy count from the surface and the molecule apart, and are negative where they lie lower. A reaction's top is its highest saddle, or what stands in for one, and its products may lie higher still. Its barrier is that top above the whole molecule's bound state, as it's given. No barrier was searched between that state and the gas or a path's start, so the desorption barrier is taken as the binding's size. A reaction's values are those of the site where its path was followed, and its product may lie lower at another. A table of the fastest reaction's rates takes each method's own fastest at each temperature. But on a layer each reaction's way in from the gas was followed too, and gives the top where it's the harder step. A layer's loss counts from the intact layer, with any co-reactant apart. It's that of one of the better-held molecules, so a weaker one may go sooner, and the last ones later. A method that has no value for it is given r²SCAN+rVV10's in the fates. Those and the uptakes are a freshly dosed layer's, before any co-reactant. A star marks what is bound to the surface, and ·H a molecule or ligand that has taken up a hydrogen.", "rates": {"about": "Rates are by transition-state theory, from each named method's energies on r²SCAN+rVV10's structures, with a value for each temperature. The spread is the range of the methods' logarithms. rev-vdW-DF2 and optB88-vdW are close kin, so their agreement shows little. Gases are ideal, with their translation, rigid rotation, symmetry number and spin. Calculated vibrations are r²SCAN+rVV10's harmonic ones, of the whole molecule and of the surface's light atoms that it engages. A small imaginary one counts as real, and any under 50 cm⁻¹ is raised to that. Estimated vibrations come from a rule of ours, which turns a gas's rigid motions into soft vibrations and is fitted to calculated ones, so their prefactors are only typical ones. On 919 calculated states, most of them outside that fit, it misses the free energy's thermal part by 12% on average (about 13-fold in a rate at 280 °C), and by far more with bulky ligands, so it's shifted to match a like calculated state where there is one. For a bulky precursor that is bonded or reacting on an insulator's layer, that shift instead comes from fits of ours to how tightly its structure is held, made on about 4,000 calculated states. With each face left out in turn, they miss those states' thermal part by 5% on average (about threefold in a rate at 250 °C). They're less sure in the most crowded states, and at a top that is no saddle. On a conductor's layer the same fits are used, and are less sure, since they were made on insulators. They're corrected there by half of their mean miss on the clean face, for that precursor or else for others. Every site is taken to cover 0.2 nm², to match the calculated one, to ignore its neighbours and to trap each molecule that strikes it while it's empty. Desorption follows from that by detailed balance. “At once” marks a constant over kT/h, about 10¹³ s⁻¹, where this theory fails and no spread is given. A reaction's rate is how fast an unreacted site is converted for good, if that were its only reaction. A product can fall back until its by-product leaves, or until a further step uses it up, which is assumed to take a second. Only the time that a site spends unreacted is counted, so a rate can exceed that step's. A layer's group that leaves as a molecule counts as lost only once it's in the gas. An H atom that splits off an arriving molecule on a metal is assumed not to return. The rate includes the wait for a molecule, so it can't exceed the collisions, and methods that all reach that limit may still differ on the barrier. Tunnelling, other conformers and a weakly bound molecule's free gliding are left out, so the spread isn't the whole error. These are single steps on an ideal face, and not rates of growth.", "celsius": [150, 250, 350], "pressures_Pa": {"precursor": 10, "inhibitor": 100, "co-reactant": 100}}, "surfaces": {"Mo(110)": {"is": "bare Mo(110)", "work_function_eV": {"r²SCAN+rVV10": 4.74}}, "Si₃N₄": {"is": "amorphous Si₃N₄ with 4.3 NH₂ and 4.3 NH per nm²", "note": "This is one patch of 1.2 nm² of one glass, whose sites differ from each other and from other patches'. Its top has tetrahedra that share an edge, which may be unusually reactive.", "slab's_band_edges_from_the_vacuum_eV": {"r²SCAN+rVV10": {"highest_filled": -4.53, "lowest_empty": -0.76}, "HSE06-D3(BJ)": {"highest_filled": -5.15, "lowest_empty": -0.75}}}}, "precursor_on_the_clean_surfaces": {"Mo(110)": {"cell": "1.12 nm², 64 atoms before the gas, 3×3 k-points and 540 eV", "doubts": ["Some of these results are doubtful; see the notes after them."], "whole_molecule": {"held_by": "9 bonds between its C and the face's Mo, 4 bonds between its Mo and the face's Mo and 5 bonds between its O and the face's Mo", "shortest_distances_Å": {"its C to the face's Mo": 2.02, "its Mo to the face's Mo": 2.69, "its O to the face's Mo": 2.12}, "its_most_stretched_bond": "Mo–C, by 22%", "bader_charge_of_the_bound_molecule_e": -3.18, "binding_energy_eV": {"r²SCAN+rVV10": -5.35, "rev-vdW-DF2": -4.77, "optB88-vdW": -4.51, "spread": "0.84 eV (16%)"}, "vibrations": "calculated", "desorption": {"log10_prefactor_per_second_at_250_C": 20.0, "log10_rate_constant_per_second": {"r²SCAN+rVV10": [-44.3, -32.0, -23.7], "rev-vdW-DF2": [-37.4, -26.4, -19.0], "optB88-vdW": [-34.3, -23.9, -16.9], "spread": [10.0, 8.1, 6.8]}}}, "fastest_reaction_by_r²SCAN+rVV10_at_250_C": {"equation": "Mo(CO)₆ → Mo(CO)₅* + CO*", "doubts": ["Some of these results are doubtful; see the notes after them."], "sort": "scission of its Mo–CO bond", "lengths_at_its_top_Å": {"Mo–C, parting": 2.7}, "bader_charge_of_the_gas's_atoms_at_its_end_e": -3.06, "reaction_energy_eV": {"r²SCAN+rVV10": -5.92, "rev-vdW-DF2": -5.3, "optB88-vdW": -5.03, "spread": "0.89 eV (15%)"}, "vibrations": "calculated", "log10_prefactor_per_second_at_250_C": 12.5, "notes_on_the_results": {"doubts": ["One of its bonds parts where no saddle was located, so its saddle is that of another stage.", "Its reaction energy is that of a lower form of the product, to which no way was calculated."]}}, "notes_on_the_results": {"doubts": ["The bound molecule has a bond far longer than in the gas (Mo–C, by 22%), so it's only loosely called whole."]}}, "Si₃N₄": {"whole_molecule": {"held_by": "1 hydrogen bond between its O and the face's H", "shortest_distances_Å": {"its O to the face's H": 2.25}, "bader_charge_of_the_bound_molecule_e": -0.04, "binding_energy_eV": {"r²SCAN+rVV10": -0.55, "rev-vdW-DF2": -0.41, "optB88-vdW": -0.62, "HSE06-D3(BJ)": -0.67, "ωB97M-V": -0.6, "spread": "0.26 eV (47%)"}, "vibrations": "calculated", "desorption": {"log10_prefactor_per_second_at_250_C": 16.8, "log10_rate_constant_per_second": {"r²SCAN+rVV10": [11.6, 12.6, "at once"], "rev-vdW-DF2": ["at once", "at once", "at once"], "optB88-vdW": [10.7, 11.9, 12.7], "HSE06-D3(BJ)": [10.1, 11.4, 12.3], "ωB97M-V": [10.9, 12.1, 12.8]}}}, "fastest_reaction_by_r²SCAN+rVV10_at_250_C": {"equation": "Mo(CO)₆ → Mo(CO)₅* + CO", "sort": "loss of its CO to the gas", "lengths_at_its_top_Å": {"Mo–C, parting": 2.66, "Mo–N, forming": 2.89}, "reaction_energy_with_the_by_product_in_the_gas_eV": {"r²SCAN+rVV10": -0.04, "rev-vdW-DF2": 0.04, "optB88-vdW": -0.15, "HSE06-D3(BJ)": -0.2, "ωB97M-V": -0.19, "spread": "0.24 eV"}, "desorption_barrier_of_the_by_product_eV": {"r²SCAN+rVV10": 0.32, "rev-vdW-DF2": 0.29, "optB88-vdW": 0.37, "HSE06-D3(BJ)": 0.35, "ωB97M-V": 0.32, "spread": "0.08 eV (25%)"}, "vibrations": "calculated", "log10_prefactor_per_second_at_250_C": 12.6}, "other_reactions": [{"equation": "Mo(CO)₆ → MoC₆O₆(NH₂)*, with what it took from the face in brackets", "doubts": ["Some of these results are doubtful; see the notes after them."], "r²SCAN+rVV10": {"reaction_energy_eV": -0.6}, "notes_on_the_results": {"doubts": ["Its reaction energy is that of a lower form of the product, to which no way was calculated."]}}]}}, "inhibitor_on_the_clean_surfaces": {"Mo(110)": {"cell": "1.12 nm², 64 atoms before the gas, 3×3 k-points and 540 eV", "doubts": ["Some of these results are doubtful; see the notes after them."], "whole_molecule": {"held_by": "1 bond between its C and the face's Mo and 4 bonds between its O and the face's Mo", "shortest_distances_Å": {"its C to the face's Mo": 2.16, "its O to the face's Mo": 2.13}, "its_most_stretched_bond": "C–O, by 20%", "bader_charge_of_the_bound_molecule_e": -1.01, "binding_energy_eV": {"r²SCAN+rVV10": -1.94, "rev-vdW-DF2": -1.69, "optB88-vdW": -1.72, "spread": "0.25 eV (13%)"}, "vibrations": "calculated", "desorption": {"log10_prefactor_per_second_at_250_C": 18.7, "log10_rate_constant_per_second": {"r²SCAN+rVV10": [-4.0, 0.3, 3.3], "rev-vdW-DF2": [-1.0, 2.8, 5.3], "optB88-vdW": [-1.4, 2.5, 5.1], "spread": [3.0, 2.5, 2.0]}}}, "fastest_reaction_by_r²SCAN+rVV10_at_250_C": {"equation": "AcOH → C₂H₃O* + O* + H*, in which further bonds part too", "sort": "scission of its O–H bond", "lengths_at_its_top_Å": {"O–H, parting": 1.26}, "bader_charge_of_the_gas's_atoms_at_its_end_e": -2.68, "vibrations": "calculated", "log10_prefactor_per_second_at_250_C": 13.1, "notes_on_the_results": {"doubts": ["Bonds other than its own changed too, and the energies include that."]}}, "other_reactions": [{"equation": "AcOH → C₂H₃O₂* + H*, by C–H scission", "doubts": ["Some of these results are doubtful; see the notes after them."], "notes_on_the_results": {"doubts": ["Its reaction energy is that of a lower form of the product, to which no way was calculated."]}}], "notes_on_the_results": {"doubts": ["The bound molecule has a bond far longer than in the gas (C–O, by 20%), so it's only loosely called whole."]}}, "Si₃N₄": {"whole_molecule": {"held_by": "1 hydrogen bond between its H and the face's N and 2 hydrogen bonds between its O and the face's H", "shortest_distances_Å": {"its H to the face's N": 1.56, "its O to the face's H": 1.89}, "its_most_stretched_bond": "O–H, by 8%", "bader_charge_of_the_bound_molecule_e": -0.1, "binding_energy_eV": {"r²SCAN+rVV10": -1.02, "rev-vdW-DF2": -0.93, "optB88-vdW": -1.04, "HSE06-D3(BJ)": -1.05, "ωB97M-V": -0.95, "spread": "0.12 eV (12%)"}, "vibrations": "calculated", "desorption": {"log10_prefactor_per_second_at_250_C": 18.2, "log10_rate_constant_per_second": {"r²SCAN+rVV10": [6.9, 9.0, 10.5], "rev-vdW-DF2": [7.9, 9.9, 11.2], "optB88-vdW": [6.6, 8.9, 10.3], "HSE06-D3(BJ)": [6.5, 8.8, 10.3], "ωB97M-V": [7.8, 9.8, 11.1], "spread": [1.4, 1.1, 0.9]}}}, "fastest_reaction_by_r²SCAN+rVV10_at_250_C": {"equation": "NH₂* + AcOH → OAc* + NH₃", "doubts": ["Some of these results are doubtful; see the notes after them."], "sort": "condensation of its O–H with the face's N–H group", "lengths_at_its_top_Å": {"O–H, parting": 1.55, "H–N, forming": 1.07, "Si–O, forming": 2.17}, "reaction_energy_with_the_by_product_in_the_gas_eV": {"r²SCAN+rVV10": -0.68, "rev-vdW-DF2": -0.58, "optB88-vdW": -0.68, "HSE06-D3(BJ)": -0.63, "ωB97M-V": -0.69, "spread": "0.11 eV (16%)"}, "desorption_barrier_of_the_by_product_eV": {"r²SCAN+rVV10": 0.33, "rev-vdW-DF2": 0.28, "optB88-vdW": 0.34, "HSE06-D3(BJ)": 0.29, "ωB97M-V": 0.34, "spread": "0.06 eV (18%)"}, "vibrations": "calculated and estimated", "log10_prefactor_per_second_at_250_C": 13.3, "notes_on_the_results": {"doubts": ["Its top has no imaginary vibration among the atoms that were moved, so it's very flat, or needs more of the face to move."]}}, "other_reactions": [{"equation": "AcOH → OAc* + H*, by O–H scission, opening one of the face's Si–N bonds", "notes_on_the_results": {"doubts": ["At 250 °C its product mostly falls back."]}}]}}, "inhibitor_layers": {"Mo(110)": {"form": "a layer of C₂H₃O and O from AcOH, held by C–Mo and O–Mo bonds (AcOH → C₂H₃O* + O* + ½ H₂)", "doubts": ["Some of these results are doubtful; see the notes after them."], "molecules_in_the_cell": 6, "molecules_per_nm2": 3.9, "height_Å": 3.7, "bonds_to_the_face_of_its_largest_fragment": {"C–Mo": {"for_each_molecule": 2.8, "mean_Å": 2.27}, "O–Mo": {"for_each_molecule": 2.7, "mean_Å": 2.21}}, "share_of_the_face_hidden_from_above": 0.85, "widest_opening_from_above_Å": 1.7, "widest_opening_with_one_missing_Å": 2.7, "energy_of_adding_the_first_eV": {"r²SCAN+rVV10": -3.98, "rev-vdW-DF2": -3.7, "optB88-vdW": -3.73, "spread": "0.28 eV (7%)"}, "loss_by_heat": {"equation": "C₂H₃O* → CH₃* + CO*", "doubts": ["An acid's layer on a metal may also decompose by C–O or C–H scission, which wasn't searched, and so may go far sooner than this.", "Some of these results are doubtful; see the notes after them."], "vibrations": "calculated and estimated", "notes_on_the_results": {"doubts": ["By r²SCAN+rVV10 at 250 °C its product mostly falls back, so its rate of crossing is an upper limit on its decomposing by this path.", "In C₂H₃O* → CH₃* + CO* nothing was followed to the gas. Its products lie where the path ended, which may be far above their lowest places. So the molecule may decompose nearly as fast as it crosses that top."]}}, "loss_by_H₂": {"equation": "C₂H₃O* + H₂ → C₂H₄O + H*", "doubts": ["Some of these results are doubtful; see the notes after them."], "note": "In r²SCAN+rVV10 its top is crossed far faster than this, and the rate is set by the escape of what leaves.", "vibrations": "calculated", "notes_on_the_results": {"doubts": ["The layer is crowded, in that its weakest molecule gains 1.1 eV less than a lone one in r²SCAN+rVV10. Any one molecule's loss can relieve that, so a fast loss may only thin the layer."]}}, "notes_on_the_results": {"doubts": ["A lone molecule's first product reacted further as DFT relaxed it, and the layer is of what it became. In a crowded layer that might not happen."]}}, "Si₃N₄": {"form": "a layer of C₂H₃O₂ from AcOH, held by O–Si bonds, in place of some of the face's NH₂ (AcOH + NH₂* → C₂H₃O₂* + NH₃)", "molecules_in_the_cell": 5, "molecules_per_nm2": 4.3, "height_Å": 2.9, "bonds_to_the_face": {"O–Si": {"for_each_molecule": 1.0, "mean_Å": 1.67}}, "hydrogen_bonds": {"the face's N–H to its O": {"for_each_molecule": 0.6, "mean_Å": 2.16}}, "share_of_the_face_hidden_from_above": 0.73, "widest_opening_from_above_Å": 3.4, "widest_opening_with_one_missing_Å": 3.4, "face's_protons_left_in_the_cell": {"N–H": 5}, "energy_of_adding_the_first_eV": {"r²SCAN+rVV10": -0.74, "rev-vdW-DF2": -0.68, "optB88-vdW": -0.79, "HSE06-D3(BJ)": -0.7, "ωB97M-V": -0.77, "spread": "0.11 eV (15%)"}, "loss_by_heat": {"equation": "C₂H₃O₂* + H* → AcOH", "doubts": ["Some of these results are doubtful; see the notes after them."], "note": "In r²SCAN+rVV10 its top is crossed far faster than this, and the rate is set by the escape of what leaves.", "reaction_energy_with_the_by_product_adsorbed_eV": {"r²SCAN+rVV10": 1.95, "rev-vdW-DF2": 1.85, "optB88-vdW": 1.94, "HSE06-D3(BJ)": 1.97, "ωB97M-V": 2.05, "spread": "0.20 eV (10%)"}, "reaction_energy_with_the_by_product_in_the_gas_eV": {"r²SCAN+rVV10": 4.13, "rev-vdW-DF2": 3.84, "optB88-vdW": 4.05, "HSE06-D3(BJ)": 4.16, "ωB97M-V": 4.24, "spread": "0.40 eV (10%)"}, "vibrations": "calculated", "notes_on_the_results": {"doubts": ["One of its bonds parts where no saddle was located, so its saddle is that of another stage.", "Its saddle is very loose, or another motion's.", "The layer is crowded, in that its weakest molecule gains 0.3 eV less than a lone one in r²SCAN+rVV10. Any one molecule's loss can relieve that, so a fast loss may only thin the layer."]}}, "loss_by_H₂": {"equation": "C₂H₃O₂* + H₂ → AcOH + H*", "doubts": ["Some of these results are doubtful; see the notes after them."], "vibrations": "calculated", "notes_on_the_results": {"doubts": ["The layer is crowded, in that its weakest molecule gains 0.3 eV less than a lone one in r²SCAN+rVV10. Any one molecule's loss can relieve that, so a fast loss may only thin the layer."]}}}}, "precursor_on_a_full_layer": {"Mo(110)": {"note": "These take the layer as given, though r²SCAN+rVV10 doesn't show it to stay at 250 or 350 °C.", "cell": "1.54 nm², with 130 atoms in the slab and its layer, 2×2 k-points and a cutoff of 540 eV", "whole_molecule": {"held_by": "no bond or hydrogen bond, going by distances", "shortest_distances_Å": {"its O to an inhibitor's H": 2.51}, "height_of_its_Mo_above_the_undisturbed_layer's_highest_heavy_atom_Å": 2.3, "bader_charge_of_the_bound_molecule_e": -0.03, "binding_energy_eV": {"r²SCAN+rVV10": -0.58, "rev-vdW-DF2": -0.45, "optB88-vdW": -0.69, "spread": "0.24 eV (41%)"}, "vibrations": "estimated", "desorption": {"log10_prefactor_per_second_at_250_C": 16.4, "log10_rate_constant_per_second": {"r²SCAN+rVV10": [10.9, 12.0, 12.7], "rev-vdW-DF2": [12.4, "at once", "at once"], "optB88-vdW": [9.5, 10.9, 11.7], "spread": [2.9, null, null]}}}, "other_reactions": [{"doubts": ["Its top is a structure with a sum of its reacting bonds' lengths held where, in DFT's own scan along that, the force on its spring changed sign.", "Some of these results are doubtful; see the notes after them."], "r²SCAN+rVV10": {"reaction_energy_eV": -1.27}, "notes_on_the_results": {"doubts": ["Its top is a constrained structure, and no saddle.", "Other bonds changed too, or an inhibitor was pushed up, and the energies include that."]}}]}, "Si₃N₄": {"whole_molecule": {"held_by": "hydrogen bonding of its O to the face's H", "shortest_distances_Å": {"its O to the face's H": 2.19}, "height_of_its_Mo_above_the_undisturbed_layer's_highest_heavy_atom_Å": 1.9, "bader_charge_of_the_bound_molecule_e": -0.02, "binding_energy_eV": {"r²SCAN+rVV10": -0.62, "rev-vdW-DF2": -0.51, "optB88-vdW": -0.78, "HSE06-D3(BJ)": -0.64, "ωB97M-V": -0.68, "spread": "0.27 eV (44%)"}, "vibrations": "estimated", "desorption": {"log10_prefactor_per_second_at_250_C": 16.4, "log10_rate_constant_per_second": {"r²SCAN+rVV10": [10.4, 11.6, 12.3], "rev-vdW-DF2": [11.7, 12.6, "at once"], "optB88-vdW": [8.5, 10.0, 11.0], "HSE06-D3(BJ)": [10.1, 11.3, 12.1], "ωB97M-V": [9.7, 11.0, 11.8], "spread": [3.2, 2.6, null]}}}, "fastest_reaction_by_r²SCAN+rVV10_at_250_C": {"equation": "[C₂H₃O₂]* + Mo(CO)₆ → [C₂H₃O₂]Mo(CO)₅* + CO, where the inhibitor's group is in square brackets", "sort": "an attack at a lone pair of the inhibitor's O", "lengths_at_its_top_Å": {"Mo–C, parting": 2.8, "Mo–O, forming": 2.65}, "reaction_energy_with_the_by_product_in_the_gas_eV": {"r²SCAN+rVV10": 0.15, "rev-vdW-DF2": 0.35, "optB88-vdW": 0.05, "HSE06-D3(BJ)": 0.2, "ωB97M-V": 0.01, "spread": "0.34 eV (227%)"}, "desorption_barrier_of_the_by_product_eV": "The products lie under 0.1 eV higher apart than where the path ended, which may be a strained state.", "vibrations": "calculated and estimated", "log10_prefactor_per_second_at_250_C": 12.1}, "other_reactions": [{"equation": "Mo(CO)₆ → Mo(CO)₅* + CO", "r²SCAN+rVV10": {"reaction_energy_with_the_by_product_in_the_gas_eV": 0.84}}, {"equation": "Mo(CO)₆ → MoC₆O₆(NH₂)*, with what it took from the face in brackets", "r²SCAN+rVV10": {"reaction_energy_eV": -0.62}}]}}, "precursor_on_a_layer_with_one_molecule_missing": {"Mo(110)": {"note": "These take the layer as given, though r²SCAN+rVV10 doesn't show it to stay at 250 or 350 °C.", "cell": "1.54 nm², with 123 atoms in the slab and its layer, 2×2 k-points and a cutoff of 540 eV", "doubts": ["Some of these results are doubtful; see the notes after them."], "not_searched": ["No further reaction was searched, since in the learned potential the precursor reacts freely with the face itself."], "whole_molecule": {"held_by": "no bond or hydrogen bond, going by distances", "shortest_distances_Å": {"its O to the face's Mo": 3.15}, "height_of_its_Mo_above_the_undisturbed_layer's_highest_heavy_atom_Å": 2.1, "bader_charge_of_the_bound_molecule_e": -0.06, "binding_energy_eV": {"r²SCAN+rVV10": -0.66, "rev-vdW-DF2": -0.5, "optB88-vdW": -0.74, "spread": "0.24 eV (36%)"}, "vibrations": "estimated", "desorption": {"log10_prefactor_per_second_at_250_C": 16.4, "log10_rate_constant_per_second": {"r²SCAN+rVV10": [9.9, 11.2, 12.0], "rev-vdW-DF2": [11.8, 12.7, "at once"], "optB88-vdW": [8.9, 10.3, 11.3], "spread": [2.9, 2.4, null]}}}, "fastest_reaction_by_r²SCAN+rVV10_at_250_C": {"equation": "Mo(CO)₆ → Mo(CO)₅* + CO*", "doubts": ["Some of these results are doubtful; see the notes after them."], "sort": "scission of its Mo–CO bond", "reaction_energy_eV": {"r²SCAN+rVV10": -1.88, "rev-vdW-DF2": -1.48, "optB88-vdW": -1.49, "spread": "0.40 eV (21%)"}, "vibrations": "estimated", "notes_on_the_results": {"doubts": ["A constrained structure stands in for its transition state, so its rate is rough. By r²SCAN+rVV10 at 250 °C its product mostly falls back, so its rate rests on the assumed further step, and would be higher if that is quicker, as when its parts move apart on the metal or one of them desorbs.", "No top was located before its product, and none is given. A constrained structure beyond that product stands in for one in its rates, which would be about the same without it."]}}, "notes_on_the_results": {"doubts": ["The search took the layer to a lower form. Relaxed alone in r²SCAN+rVV10, it lies 0.14 eV lower for the bound precursor, and that energy counts from it. No barrier to the layer's change was calculated."]}}, "Si₃N₄": {"whole_molecule": {"held_by": "no bond or hydrogen bond, going by distances", "shortest_distances_Å": {"its O to the face's H": 2.58}, "height_of_its_Mo_above_the_undisturbed_layer's_highest_heavy_atom_Å": 1.0, "bader_charge_of_the_bound_molecule_e": -0.03, "binding_energy_eV": {"r²SCAN+rVV10": -0.63, "rev-vdW-DF2": -0.46, "optB88-vdW": -0.77, "HSE06-D3(BJ)": -0.65, "ωB97M-V": -0.67, "spread": "0.31 eV (49%)"}, "vibrations": "estimated", "desorption": {"log10_prefactor_per_second_at_250_C": 16.4, "log10_rate_constant_per_second": {"r²SCAN+rVV10": [10.3, 11.5, 12.2], "rev-vdW-DF2": [12.3, "at once", "at once"], "optB88-vdW": [8.6, 10.1, 11.1], "HSE06-D3(BJ)": [10.0, 11.2, 12.1], "ωB97M-V": [9.7, 11.0, 11.9], "spread": [3.7, null, null]}}}, "fastest_reaction_by_r²SCAN+rVV10_at_250_C": {"equation": "[C₂H₃O₂]* + Mo(CO)₆ → [C₂H₃O₂]Mo(CO)₅* + CO, where the inhibitor's group is in square brackets", "sort": "an attack at a lone pair of the inhibitor's O", "lengths_at_its_top_Å": {"Mo–C, parting": 2.77, "Mo–O, forming": 2.67}, "reaction_energy_with_the_by_product_in_the_gas_eV": {"r²SCAN+rVV10": 0.2, "rev-vdW-DF2": 0.34, "optB88-vdW": 0.07, "HSE06-D3(BJ)": 0.21, "ωB97M-V": 0.08, "spread": "0.27 eV (135%)"}, "desorption_barrier_of_the_by_product_eV": {"r²SCAN+rVV10": 0.17, "rev-vdW-DF2": 0.16, "optB88-vdW": 0.22, "HSE06-D3(BJ)": 0.19, "ωB97M-V": 0.17, "spread": "0.06 eV (35%)"}, "vibrations": "calculated and estimated", "log10_prefactor_per_second_at_250_C": 12.8}, "other_reactions": [{"equation": "Mo(CO)₆ → Mo(CO)₅* + CO", "r²SCAN+rVV10": {"reaction_energy_with_the_by_product_in_the_gas_eV": 0.36}}, {"equation": "Mo(CO)₆ → MoC₆O₆(NH₂)*, with what it took from the face in brackets", "r²SCAN+rVV10": {"reaction_energy_eV": -0.73}}]}}}